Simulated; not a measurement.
{"formula": "Hf2Pt2AlBi", "space_group": "I-42d", "property": "relaxed structure and formation energy", "method": {"name": "r²SCAN", "program": "dft", "known_error": "On alloys and other crystals with few anions or none in our tests, it missed measured formation enthalpies by 0.05 eV per atom and volumes by 1.5% on average. Its competing phases and elements may have used any of our builds. Put on one zero, their energies agreed within 0.13 meV per atom in nine of ten, but about one magnetic run in fifty ended in another state."}, "notes": ["A learned potential took the relaxation's first steps, and DFT finished it. No distortion of lower symmetry was looked for, except any that an order of spins or orbitals brings, so the crystal may be unstable against one.", "The values with spin–orbit coupling rest on a further run, with no atom moved. All the others leave it out. In our tests on four compounds of Pb, formation energies lay 0.12 eV per atom below measured enthalpies on average without the coupling, and 0.03 below with it.", "The hull is built from a list of measured and predicted phases of these elements, in the same method. Most of those were relaxed by a learned potential and then loosely by DFT, which in a few left the potential's cell as it was.", "In our tests the cohesive energies of 22 transition metals missed by 0.4 eV per atom on average, and a compound carries its elements' errors in proportion.", "Without spin–orbit coupling, which lowers free atoms of Tl, Pb, Bi and Po, the cohesive energy is too high.", "Our list of phases has no other structure of this formula, so none was compared.", "In an intermetallic compound, boride, carbide or silicide of a transition metal, the gap in r²SCAN can be too wide as well as too narrow.", "With spin–orbit coupling a gap in r²SCAN is usually too narrow, so it needn't be nearer the real one than the gap without."], "structure": {"cell": {"a": 6.335, "c": 12.632}, "sites": [["Hf", "8c", 0, 0, 0.245], ["Pt", "8d", 0.2301, 0.25, 0.125], ["Al", "4a", 0, 0, 0], ["Bi", "4b", 0, 0, 0.5]], "relaxed_in": "r²SCAN", "before_relaxation": {"source": "a calculated one from the Open Quantum Materials Database", "space_group": "I-42d", "cell": {"a": 6.359, "c": 12.665}, "sites": [["Hf", "8c", 0, 0, 0.2452], ["Pt", "8d", 0.2289, 0.25, 0.125], ["Al", "4a", 0, 0, 0], ["Bi", "4b", 0, 0, 0.5]]}}, "values": {"formation_energy_eV_per_atom": -0.967, "energy_above_hull_meV_per_atom": 0, "cohesive_energy_eV_per_atom": 5.96, "band_gap_eV": 0.98, "gap_is_direct": true, "least_direct_gap_eV": 0.98, "density_g_per_cm3": 12.88, "volume_Å3_per_atom": 21.12, "magnetic_order": "none", "formation_energy_with_spin_orbit_eV_per_atom": -0.944, "band_gap_with_spin_orbit_eV": 0.87, "least_direct_gap_with_spin_orbit_eV": 0.87, "dimensions_of_bonding": 3, "is_polar": false, "nearest_neighbours_Å": {"Hf–Pt": 2.63, "Pt–Al": 2.67, "Pt–Bi": 2.82}, "neighbours": {"Hf": "4 Pt (2 at 2.63 and 2 at 2.85 Å), 3 Al (1 at 3.09 and 2 at 3.17 Å) and 3 Bi (2 at 3.17 and 1 at 3.22 Å)", "Pt": "4 Hf (2 at 2.63 and 2 at 2.85 Å), 2 Al at 2.67 Å and 2 Bi at 2.82 Å", "Al": "4 Pt at 2.67 Å and 6 Hf (2 at 3.09 and 4 at 3.17 Å)", "Bi": "4 Pt at 2.82 Å and 6 Hf (4 at 3.17 and 2 at 3.22 Å)"}, "lowest_mixture_of_other_formulas": [{"formula": "HfPtAl", "space_group": "P-62c", "share_of_atoms": 0.5, "formation_energy_eV_per_atom": -1.118, "structure_is_from": "the Materials Project"}, {"formula": "HfPt", "space_group": "Cmcm", "share_of_atoms": 0.333, "formation_energy_eV_per_atom": -1.221, "structure_is_from": "the Materials Project"}, {"formula": "Bi", "share_of_atoms": 0.167}], "energy_above_that_mixture_meV_per_atom": 0}, "notes_on_the_results": {"notes": ["The formation energy is relative to hcp Hf, fcc Pt, fcc Al and rhombohedral Bi.", "No moments survive from a start with parallel spins.", "The band gap is direct, at Γ.", "Spin–orbit coupling changes the gap by at most a third, and on average narrows the direct gaps by under a third of the least one, so the bands are taken not to be inverted by it."]}, "run_times": {"relaxation_and_ground_state": ["The learned potential PET-MAD, first guess at the structure, which DFT may not use (12 atoms): 13 s on 4 vCPUs (AMD EPYC).", "r²SCAN single point, 4 runs (12 atoms): from 9 s (75 k-points) to 25 s (6×6×6 k-mesh) on 4 vCPUs (AMD EPYC), summing to 66 s.", "r²SCAN relaxation (12 atoms, 75 k-points, 5 steps): 23 s on 4 vCPUs (AMD EPYC).", "r²SCAN single point with band energies, 4 runs (12 atoms, 5×5×5 k-mesh): from 19 s (bands at 13 k-points) to 36 s (bands at 61 k-points) on 4 vCPUs (AMD EPYC), summing to 96 s.", "r²SCAN+SOC single point with band energies, 2 runs (12 atoms, 75 k-points): 21 s (bands at 9 k-points) and 25 s (with a search for the band edges over many further k-points) on 16 vCPUs (AMD EPYC).", "Together these used 25 vCPU-minutes."]}}